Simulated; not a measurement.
{"guest": "F", "face": "Mo(110)", "about": "F on the face and between the atoms under it. That bears on whether it gathers at the face of a growing film of Mo, or is buried in it. The face was cut from the crystal with a = 3.15 Å.", "coverage": "6 F atoms in the cell, or 10.7 on each nm². One goes under the face while the others stay on their sites.", "method": "Plane-wave PAW DFT in VASP 6.6.1, with its usual datasets at 450 eV. rev-vdW-DF2 made the structures, from the proposals of the learned potential PET-MAD. RPBE, BEEF-vdW and r²SCAN+rVV10 are single points on those, with all lengths scaled to each one's own lattice. The face is an ideal one, in a small cell with no other defect, and energies are electronic unless they say otherwise. The slab is Mo48, 11.1 Å thick with its lowest 16 atoms held, in a cell of 0.56 nm² by 24.6 Å. Its k-mesh is 3×3 for structures and 5×5 for energies, which are extrapolated from a Gaussian smearing of 0.2 eV, and have a dipole correction. The slab's runs have no spin, and each state was tested for a magnet from one start in rev-vdW-DF2. Against rev-vdW-DF2's, lengths are +0.9% in RPBE, +0.6% in BEEF-vdW, +0.0% in r²SCAN+rVV10. A depth is measured from the surface that a ball of radius 4 Å traces as it rolls over the film's nuclei. An atom is on the face where that is negative, shallow down to 2.15 Å, and deep from there to 4.3 Å.", "search": "PET-MAD relaxed 64 layers on the lone atom's sites, and DFT 3 of them. The layer is the lowest whose atoms all stay apart and on the face. The atom that goes under is PET-MAD's most weakly bound, among those whose removal moves no other by over 0.9 Å, if there are any. PET-MAD relaxed 289 starts of that atom, on the face and under it, and found 50 minima that leave the other atoms on their sites. DFT relaxed the lowest few of each zone, and also started in up to three shallow holes where PET-MAD has no minimum. A zone's state is the lowest that ended there. Any structure in which whole planes of the film had slid was set aside, even if lower, since these values are for the unfaulted film. PET-MAD then tried 96 bands between near minima, and 48 pushes of the atom. A top is the highest saddle that DFT converged on the lowest route that was found between two states, and was followed down on both sides. A route may begin at any site on the face whose depth is less than −0.8 Å, since moves along the face are taken to be easier. A lower state or route may exist, and a hop this near the face needn't have the bulk's barrier.", "known_errors": ["Our check against measurements, mostly quoted ones, had only lone atoms in pure metals, with no halogen and only two on a lattice site. It added the interstitials' zero-point energies. For the deepest H's energy against the enthalpy of solution in the bulk, in 14 cases (H), rev-vdW-DF2 was off by a mean 0.11 eV (24% of their mean size), and by 21% in the changes between them, which met our mark. The first figure is 42% in RPBE, 52% in BEEF-vdW and 23% in r²SCAN+rVV10. For the face's state against the deepest, beside the enthalpy of segregation, in 15 cases (C, S, Si and H), rev-vdW-DF2 was off by a mean 0.29 eV (23% of their mean size), and by 56% in the changes between them, which missed our mark. The first figure is 25% in RPBE, 25% in BEEF-vdW and 30% in r²SCAN+rVV10. Those on a lattice site were off by 0.70 eV (50%) and 0.75 eV (79%), against measurements that we had marked beforehand as weak.", "For the barriers against measured ones, most of which are of diffusion in the bulk and were set beside the inner hop's, in 15 cases (C, H, N and O), rev-vdW-DF2 was off by a mean 0.24 eV (18% of their mean size), and by 34% in the changes between them, which missed our mark. The first figure is 17% in RPBE, 19% in BEEF-vdW and 19% in r²SCAN+rVV10.", "In random samples, the differences between a case's states and tops moved by a mean 0.01 eV (1% of their mean size) and at most 0.10 eV, in 174 cases, with two more k-points each way in rev-vdW-DF2. Lone atoms' formation energies then moved by a mean 0.01 eV (1% of their mean size) and at most 0.14 eV, in 171 cases. The Bader charges' grid wasn't tested.", "Our DFT code, a second code with its own datasets, differed on the energies between states and tops by a mean 0.02 eV (1% of their mean size) and at most 0.14 eV, in 122 cases, and in r²SCAN+rVV10 by a mean 0.02 eV (1% of their mean size) and at most 0.15 eV, in 122 cases. It didn't repeat the formation energies.", "On lattice sites, a larger slab moved those differences in rev-vdW-DF2 by a mean 0.11 eV (13% of their mean size) and at most 0.53 eV, in 18 cases, and the formation energies by a mean 0.09 eV (5% of their mean size) and at most 0.59 eV, in 20 cases.", "Between the atoms, a larger slab moved those differences in rev-vdW-DF2 by a mean 0.08 eV (4% of their mean size) and at most 0.37 eV, in 9 cases, and the formation energies by a mean 0.05 eV (4% of their mean size) and at most 0.20 eV, in 9 cases.", "With three times the starts, on the same potential, 1 of 119 states and 1 of 15 tops were new or over 0.05 eV lower."], "states": {"on the face": {"mean_formation_energy_eV": {"from": "HF less ½ H2, in the gas", "rev-vdW-DF2": -1.32, "RPBE": -0.95, "BEEF-vdW": -1.24, "r²SCAN+rVV10": -1.53, "range": "0.58 eV, 46% of their mean size", "signs": "agree"}, "in_rev-vdW-DF2": {"depth_Å": -1.82, "height_over_the_clean_face's_outermost_atoms_Å": 1.56, "nearest_neighbours_Å": {"Mo": [2.11, 2.25, 2.32]}, "nearest_other_guest_Å": 2.66, "bader_charge_e": -0.67, "largest_move_of_a_film_atom_Å": 0.24, "strain_energy_of_the_film_without_its_guests_on_the_structures_mesh_eV": 0.52, "wavenumbers_cm-1": "165 254 399", "it_and_its_neighbours_Å": "F 0.00 0.00 1.56; Mo -0.71 -1.35 0.10; Mo -0.84 1.42 0.02; Mo 1.71 -0.46 0.07; F -2.55 -0.90 1.42; F 2.62 0.81 1.53; F 2.65 -1.94 1.52; F -0.53 -2.79 1.71; F 0.15 2.65 1.45"}}, "shallow": "No minimum was found that leaves the other atoms on their sites. DFT's starts there ended 2 on the face and 4 with a further guest on another site.", "deep": {"energy_over_that_on_the_face_eV": {"rev-vdW-DF2": 4.63, "RPBE": 4.55, "BEEF-vdW": 4.63, "r²SCAN+rVV10": 4.95, "range": "0.40 eV, 9% of their mean size", "signs": "agree"}, "in_rev-vdW-DF2": {"depth_Å": 2.93, "height_over_the_clean_face's_outermost_atoms_Å": -3.07, "nearest_neighbours_Å": {"Mo": [2.05, 2.06, 2.07, 2.08]}, "nearest_other_guest_Å": 5.4, "bader_charge_e": -0.81, "largest_move_of_a_film_atom_Å": 0.45, "strain_energy_of_the_film_without_its_guests_on_the_structures_mesh_eV": 3.15, "wavenumbers_cm-1": "313 487 522", "it_and_its_neighbours_Å": "F 0.00 0.00 -3.07; Mo -1.48 -0.62 -1.78; Mo 0.09 1.49 -4.49; Mo 1.55 0.56 -1.83; Mo 0.04 -1.54 -4.47; F 0.65 -2.94 1.60; F -2.50 -0.87 1.84; F -2.22 -3.60 1.95; F 0.46 2.62 1.63; F 2.81 0.79 1.81"}}}, "barriers": {"from the face to the deep state": "Unknown, which doesn't show that it's high. The search hadn't ended after 170 DFT calculations."}, "run_times": ["rev-vdW-DF2 single points on a crystal at several volumes in VASP (1 atoms): 353 s on 16 vCPUs (AMD EPYC).", "RPBE single points on a crystal at several volumes in VASP (1 atoms): 25 s on 16 vCPUs (AMD EPYC).", "BEEF-vdW single points on a crystal at several volumes in VASP (1 atoms): 420 s on 16 vCPUs (AMD EPYC).", "r²SCAN+rVV10 single points on a crystal at several volumes in VASP (1 atoms): 94 s on 16 vCPUs (AMD EPYC).", "a search with the learned potential PET-MAD, 7 runs (48 to 54 atoms): 16 to 4,747 s each on 16 vCPUs (AMD EPYC, Intel Xeon).", "rev-vdW-DF2 relaxation of a slab in VASP, with the learned potential PET-MAD choosing the steps, 22 runs (48 to 54 atoms): 912 to 7,778 s each on 16 vCPUs (AMD EPYC, Intel Xeon).", "rev-vdW-DF2 single point on a slab in VASP, with Bader's charges by critic2, 5 runs (48 to 54 atoms): 1,016 to 1,883 s each on 16 vCPUs (AMD EPYC, Intel Xeon).", "RPBE, BEEF-vdW and r²SCAN+rVV10 single points on a slab in VASP, 3 runs (48 to 54 atoms): 4,160 to 5,493 s each on 16 vCPUs (AMD EPYC, Intel Xeon).", "rev-vdW-DF2 test for spin in VASP (48 atoms): 1,898 s on 16 vCPUs (AMD EPYC).", "rev-vdW-DF2 test for spin, force constants of a guest, and single point without it in VASP, 2 runs (54 atoms): 1,930 to 2,187 s each on 16 vCPUs (AMD EPYC).", "rev-vdW-DF2 search for a saddle in VASP, with the learned potential PET-MAD choosing the steps, 6 runs (54 atoms): 1,934 to 3,410 s each on 16 vCPUs (AMD EPYC, Intel Xeon).", "rev-vdW-DF2 relaxations from a saddle's two sides in VASP, with the learned potential PET-MAD choosing the steps, 2 runs (54 atoms): 3,997 to 6,650 s each on 16 vCPUs (AMD EPYC).", "rev-vdW-DF2 band between two minima in VASP, with the learned potential PET-MAD choosing the steps, 2 runs (54 atoms): 23,525 to 29,315 s each on 32 vCPUs (AMD EPYC).", "rev-vdW-DF2 relaxation of a molecule, and its single points in four functionals, in VASP, 2 runs (2 atoms): 132 to 278 s each on 16 vCPUs (AMD EPYC, Intel Xeon)."]}